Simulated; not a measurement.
{"material": "amorphous Al₃₉Zr₃₉Ga₁₇Ti₅ oxide", "nominal_atomic_percent": {"Al": 14.34, "Ga": 6.25, "O": 63.24, "Ti": 1.84, "Zr": 14.34}, "how_its_cells_were_made": "The learned potential PET-MAD-S 1.6 cooled 6 melts of about 99 atoms (starting temperature 3300 to 4300 K) at 72 to 96 K/ps, with its pressure corrected to DFT's, to 45% of their starting temperature, and then to 300 K in a few ps. VASP, in r²SCAN+rVV10 without spin, then relaxed each glass's atoms and volume at 0 K. Springs kept the hot anions from pairing. So fast a quench leaves more disorder than a real glass has, and the composition may really crystallise or unmix.", "cells": 6, "density": {"method": "The volume that VASP's r²SCAN+rVV10 gave after the learned potential's quench.", "known_error": "It was 4% from the measured density (root mean square) in 45 oxide glasses and dense films.", "g_per_cm3": 4.55}, "thermal_conductivity": {"method": "Calculated by the harmonic theory of Allen and Feldman, in r²SCAN+rVV10 without spin, by our plane-wave PAW DFT code. That relaxed each cell's atoms again at its volume, to 0.003 eV/Å, and found its force constants by perturbation theory, at 500 eV and Γ. They were interpolated to 4×4×4 wavevectors, with the long-ranged forces of the Born charges. A mode's diffusivity sums its couplings to the others by the heat flux, and we gave that sum's delta function a Gaussian's standard deviation of 1.3 meV, which is four spacings of the lower half of the modes. The modes have Bose–Einstein statistics, and the structure is frozen at every temperature. Anharmonicity, the long free paths of sound waves, any electrons' heat and a film's interfaces are left out.", "known_error": "It usually reads low, and it failed its check on films. For about 55 bulk oxide glasses at room temperature, it gave a median 0.8 of the measured value, and 0.65 to 1.1 for eight in ten. About a quarter of those were measured as diffusivities, which we multiplied by our own heat capacities. For 19 oxide and nitride films the median was 0.8 too, but that range was 0.5 to 1.6, and it predicted the changes between one laboratory's films no better than assuming none. In–Zn and In–Ga–Zn oxides read 0.45 to 0.75, and no oxide of Hf or Zr could be checked. Other temperatures are nearly unchecked, and the cold values can be much lower still, as Si₃N₄'s was at 100 K.", "numerical_tests": "In tests on three to fourteen oxide cells each, other k-points, a higher cutoff or HSE06 moved the value at 300 K by under 2%. Twice the atoms moved Al₂O₃'s by 2%, and SiO₂'s by −1 ± 8%. VASP's force constants, with our own sum, agreed within 3% in two cells.", "cautions": ["Some of these results are doubtful; see the notes after them."], "at_300_k_w_per_m_k": 1.06, "its_standard_error_over_the_cells": 0.03, "by_cell_at_300_k_w_per_m_k": {"1": 1.02, "2": 1.0, "3": 1.12, "4": 1.14, "5": 1.11, "6": 0.966}, "thermal_diffusivity_at_300_k_mm2_per_s": 0.424, "by_temperature_w_per_m_k": {"100 K": 0.484, "150 K": 0.7, "200 K": 0.86, "250 K": 0.976, "300 K": 1.06, "400 K": 1.17, "500 K": 1.23, "600 K": 1.26}, "notes_on_the_results": {"cautions": ["In cell 2, some interpolated modes away from Γ are imaginary, and are left out."]}}, "minimum_thermal_conductivity": {"method": "Cahill and Pohl's formula, for comparison, with the speeds of sound from Voigt's averages of VASP's r²SCAN+rVV10 elastic constants. For those a learned potential proposed how the ions follow a strain.", "known_error": "For about 75 oxides and nitrides, the value at 300 K was a median 1.0 times the measured one, and 0.7 to 1.6 for eight in ten. Such cells' Young's moduli average about a fifth under the measured ones, so the speeds are probably a tenth low.", "longitudinal_and_transverse_speeds_km_per_s": [6.37, 3.32], "at_300_k_w_per_m_k": 1.2, "at_high_temperature_w_per_m_k": 1.4}, "thermodynamics": {"method": "Our harmonic sums over the same r²SCAN+rVV10 modes of our DFT code, at constant volume.", "known_error": "They weren't checked against measurements. They leave out anharmonicity, expansion, the glass transition and the configurational entropy.", "heat_capacity_j_per_g_k": {"100 K": 0.194, "150 K": 0.315, "200 K": 0.414, "250 K": 0.491, "300 K": 0.55, "400 K": 0.626, "500 K": 0.671, "600 K": 0.699}, "vibrational_entropy_at_300_k_j_per_k_and_mole_of_atoms": 16.7, "zero_point_energy_mev_per_atom": 77.3}, "vibrations": {"method": "Our sums over the same harmonic r²SCAN+rVV10 modes and Allen–Feldman diffusivities of our DFT code, with the cells pooled. A participation ratio is 1 where all atoms share a mode's energy equally.", "known_error": "They weren't checked against measurements. In four cells of various glasses, VASP's wavenumbers agreed within about 5 cm⁻¹ (root mean square). So small a cell describes the lowest band poorly, and overstates a localised mode's participation ratio.", "columns": ["per cent of the modes", "their mean diffusivity in mm²/s", "per cent of the conductivity at 300 K", "their mean participation ratio at Γ", "per cent of the infrared intensity at Γ, by the Born charges of every cell"], "by_wavenumber_per_cm": {"0 to 50": [0.7, 1.743, 4.2, 0.22, 0.1], "50 to 100": [4.1, 0.748, 10.1, 0.28, 0.7], "100 to 150": [7.2, 0.575, 13.3, 0.32, 1.4], "150 to 200": [8.3, 0.496, 12.8, 0.37, 2.7], "200 to 250": [8.3, 0.448, 11.2, 0.44, 4.5], "250 to 300": [8.3, 0.41, 9.8, 0.46, 6.6], "300 to 350": [7.8, 0.386, 8.2, 0.45, 7.9], "350 to 400": [7.1, 0.355, 6.4, 0.44, 8.5], "400 to 450": [6.8, 0.334, 5.4, 0.4, 8.8], "450 to 500": [6.8, 0.306, 4.6, 0.37, 10.2], "500 to 550": [6.0, 0.285, 3.5, 0.35, 10.0], "550 to 600": [5.5, 0.275, 2.8, 0.32, 10.9], "600 to 650": [4.9, 0.278, 2.3, 0.3, 7.2], "650 to 700": [4.2, 0.282, 1.7, 0.29, 5.5], "700 to 750": [4.2, 0.266, 1.5, 0.26, 4.8], "750 to 800": [3.5, 0.28, 1.2, 0.22, 3.1], "800 to 850": [3.2, 0.236, 0.8, 0.17, 3.1], "850 to 900": [2.1, 0.199, 0.4, 0.11, 2.5], "900 to 950": [0.8, 0.138, 0.1, 0.06, 0.9], "950 to 1000": [0.4, 0.073, 0.0, 0.02, 0.6]}}, "dielectric_response": {"method": "Perturbation theory in r²SCAN+rVV10 by our DFT code, on a shifted 2×2×2 mesh, with the ions' part from the harmonic modes at Γ. One soft mode can dominate that part in a cell, so these are medians over every cell.", "known_error": "These weren't themselves checked against measurements. In 356 oxide cells both constants were a median 2% above those of a method in VASP, whose static constant erred by about 25% against measured oxides. That one was 1.6 to 1.8 times too high for five of nine films with much La or Zr, and only 0.4 to 0.6 of the four highest measured constants, those of Nb₂O₅, SrTa₂O₆, LaLuO₃ and a bismuth borate.", "electronic_dielectric_constant": 3.84, "static_dielectric_constant": 16.4, "mean_born_charges_e": {"Al": 2.98, "Ga": 3.06, "O": -2.21, "Ti": 4.26, "Zr": 4.87}}, "run_times": ["r²SCAN+rVV10 relaxation, perturbation theory with a field and Allen–Feldman sums in our DFT code, 6 runs (98 to 103 atoms): 455 to 586 s each on 16 vCPUs (AMD EPYC)."]}